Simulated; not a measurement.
{"formula": "RbGe2SiP3", "space_group": "Pmc2_1", "property": "effective masses", "method": {"name": "r²SCAN+rVV10 without spin–orbit coupling or phonons, as the bare bands' conductivity masses, averaged over each edge's carriers at 300 K", "program": "The DFT code and BoltzTraP2 26.3.1", "known_error": "In our tests against HSE06 with spin–orbit coupling, r²SCAN's mean masses were 8% off for the electrons of 12 semiconductors and 13% off for the holes of nine, which were mostly too light."}, "notes": ["A carrier's mass is the harmonic mean over directions.", "The distance to the next band is the least at one k-point, among the states within 0.1 eV of the edge.", "Coordinates of k are in the reciprocal axes of the conventional cell."], "caution": "Some of these results are doubtful; see the notes after them.", "structure": {"cell": {"a": 3.613, "b": 9.416, "c": 10.627}, "sites": [["Rb", "2a", 0, 0.1079, 0], ["Ge", "2a", 0, 0.2592, 0.2973], ["Ge", "2b", 0.5, 0.35, 0.5886], ["Si", "2a", 0, 0.4891, 0.862], ["P", "2a", 0, 0.3064, 0.7218], ["P", "2b", 0.5, 0.1845, 0.4286], ["P", "2b", 0.5, 0.4291, 0.987]], "relaxed_in": "r²SCAN+rVV10", "starting_structure": "a calculated one, made by putting other elements into a structure from the Materials Project or the Crystallography Open Database and relaxing it with the learned potential PET-OMat"}, "values": {"electron_mass_mₑ": 0.43, "electron_masses_by_direction_mₑ": {"along c": 0.33, "along a": 0.36, "along b": 0.93}, "electron_density_of_states_mass_mₑ": 0.46, "effective_density_of_conduction_states_at_300_K_per_cm3": 7.9e+18, "conduction_bottom_at": "zone-boundary point k = (0.5, 0, 0)", "distance_to_the_next_conduction_band_eV": 0.92, "hole_mass_mₑ": 1.2, "hole_masses_by_direction_mₑ": {"along c": 0.59, "along a": 1.6, "along b": 4.1}, "hole_density_of_states_mass_mₑ": 2.3, "effective_density_of_valence_states_at_300_K_per_cm3": 8.7e+19, "valence_top_at": "near k = (0, 0, 0.39)", "distance_to_the_next_valence_band_eV": 0.0}, "ground_state": {"method": "r²SCAN+rVV10", "program": "dft", "energy_above_hull_meV_per_atom": 56, "magnetic_order": "none"}, "notes_on_the_results": {"notes": ["A check of the slopes at some points suggests that the interpolation makes the holes about 7% too light.", "The remaining notes are on the crystal's structure and ground state.", "At its size, the gap in r²SCAN+rVV10 is typically 20 to 40% too narrow, by our tests, and can be under half the real one."]}, "run_times": {"this_property": ["r²SCAN+rVV10 single point with band energies, 6 runs (14 atoms, 32 k-points): from 22 s (bands at 36 k-points) to 68 s (bands at 320 k-points) on 16 vCPUs (Intel Xeon), summing to 3.7 min.", "BoltzTraP2, band interpolation and Boltzmann transport (14 atoms, 3 bands, 671 irreducible k-points): 9 s on 4 vCPUs (Intel Xeon).", "Together these used 60 vCPU-minutes."]}}